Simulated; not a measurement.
{"formula": "CaMn3Sn4O12", "space_group": "Im-3", "property": "relaxed structure and formation energy", "method": {"name": "r²SCAN+U (U = 1.7 eV on Mn)", "program": "dft", "known_error": "On oxides and halides with a U in our tests, it missed measured formation enthalpies by 0.03 eV per atom and volumes by 1% on average. Its competing phases and elements may have used any of our builds. Put on one zero, their energies agreed within 0.13 meV per atom in nine of ten, but about one magnetic run in fifty ended in another state."}, "notes": ["A learned potential took the relaxation's first steps, and DFT finished it. No distortion of lower symmetry was looked for, except any that an order of spins or orbitals brings, so the crystal may be unstable against one.", "The values with spin–orbit coupling rest on a further run, with no atom moved and the spins started along c. All the others leave it out.", "The hull is built from a list of measured and predicted phases of these elements, in the same method. Most of those were relaxed by a learned potential and then loosely by DFT, which in a few left the potential's cell as it was.", "The energies of the metals with a U, and of O₂, F₂ and Cl₂, each have a shift that is fitted to measured formation enthalpies.", "The formation energy is relative to fcc Ca, Mn's fitted energy, grey Sn and O₂'s fitted energy.", "Our list of phases has no other structure of this formula, so none was compared.", "Its gap is called direct or indirect in the zone of the magnetic cell, which is twice as large as the crystal's primitive cell and folds its bands.", "In our tests on oxides of divalent Mn or Ni, the gap in r²SCAN with a U was mostly too narrow, by up to 1.8 eV.", "r²SCAN+U can choose the wrong magnetic order, or give one to a crystal that really has none."], "structure": {"cell": {"a": 7.808}, "sites": [["Ca", "2a", 0, 0, 0], ["Mn", "6b", 0, 0.5, 0.5], ["Sn", "8c", 0.25, 0.25, 0.25], ["O", "24g", 0, 0.1836, 0.2998]], "relaxed_in": "r²SCAN+U (U = 1.7 eV on Mn)", "before_relaxation": {"source": "a calculated one from the Open Quantum Materials Database", "space_group": "Im-3", "cell": {"a": 7.807}, "sites": [["Ca", "2a", 0, 0, 0], ["Mn", "6b", 0, 0.5, 0.5], ["Sn", "8c", 0.25, 0.25, 0.25], ["O", "24g", 0, 0.1824, 0.3004]]}}, "values": {"formation_energy_eV_per_atom": -2.085, "energy_above_hull_meV_per_atom": 49, "band_gap_eV": 0.95, "gap_is_direct": false, "least_direct_gap_eV": 0.98, "density_g_per_cm3": 6.08, "volume_Å3_per_atom": 11.9, "magnetic_order": "antiferromagnetic", "kind_of_order_is_decided_in_this_method": true, "net_moment_μB_per_formula_unit": 0.0, "formation_energy_with_spin_orbit_eV_per_atom": -2.08, "band_gap_with_spin_orbit_eV": 0.96, "dimensions_of_bonding": 3, "is_polar": false, "nearest_neighbours_Å": {"Sn–O": 2.06, "Mn–O": 2.12, "Ca–O": 2.75}, "neighbours": {"Ca": "12 O at 2.75 Å [CaO₁₂ icosahedron]", "Mn": "8 O (4 at 2.12 and 4 at 2.92 Å) [MnO₄ square, angles 85 to 95°; 4 more O at 3.40 Å]", "Sn": "6 O at 2.06 Å [SnO₆ octahedron]", "O": "2 Sn at 2.06 Å, 2 Mn at 2.12 and 2.92 Å and 1 Ca at 2.75 Å"}, "shortest_distances_of_other_pairs_Å": {"Ca–Sn": 3.38, "Mn–Sn": 3.38, "Ca–Mn": 3.9, "Mn–Mn": 3.9, "Sn–Sn": 3.9}, "lowest_mixture_of_other_formulas": [{"formula": "Mn2SnO4", "space_group": "Imma", "share_of_atoms": 0.525, "formation_energy_eV_per_atom": -1.989, "structure_is_from": "the Materials Project"}, {"formula": "CaSnO3", "space_group": "Pnma", "share_of_atoms": 0.25, "formation_energy_eV_per_atom": -2.589, "structure_is_from": "the Materials Project"}, {"formula": "SnO2", "space_group": "P4_2/mnm", "share_of_atoms": 0.225, "formation_energy_eV_per_atom": -1.968, "structure_is_from": "the Materials Project"}], "energy_above_that_mixture_meV_per_atom": 49}, "notes_on_the_results": {"notes": ["Through its 12 O, Ca shares faces with 8 Sn, edges with 6 Mn, and corners with 12 Mn. Through its 8 O, Mn shares edges with 2 Ca, 4 Mn and 8 Sn, and corners with 4 Ca. Through its 6 O, Sn shares faces with 2 Ca, edges with 6 Mn, and corners with 6 Sn (Sn–O–Sn 143°).", "Occupations of the d shells' natural orbitals, out of 1 for each spin, with U = 1.7 eV on Mn: Mn, majority 1.00 × 3, 0.99, 0.98 and minority 0.12, 0.05, 0.04, 0.02 × 2."]}, "run_times": {"relaxation_and_ground_state": ["The learned potential PET-OMat, first guess at the structure, which DFT may not use (20 atoms): 12 s on 4 vCPUs (AMD EPYC).", "r²SCAN+U single point, 4 runs (spin-polarised): from 8 s (20 atoms, 4×4×4 k-mesh, light settings) to 19 s (40 atoms, 32 k-points, light settings) on 4 vCPUs (AMD EPYC), summing to 53 s.", "r²SCAN+U single point, 4 runs (spin-polarised): from 9 s (20 atoms, 6×6×6 k-mesh) to 35 s (40 atoms, 108 k-points) on 16 vCPUs (AMD EPYC), summing to 74 s.", "r²SCAN+U relaxation (20 atoms, 5×5×5 k-mesh, spin-polarised, 5 steps): 8 s on 16 vCPUs (AMD EPYC).", "r²SCAN+U single point with band energies, 3 runs (40 atoms, spin-polarised): from 23 s (32 k-points, bands at 13 k-points) to 82 s (108 k-points, bands at 85 k-points) on 16 vCPUs (AMD EPYC), summing to 2.7 min.", "r²SCAN+U+SOC single point with band energies (40 atoms, 32 k-points, bands at 13 k-points): 82 s on 16 vCPUs (AMD EPYC).", "Together these used 92 vCPU-minutes."]}}